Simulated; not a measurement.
{"formula": "C21H16O", "space_group": "P-1", "property": "band gap", "method": {"name": "HSE06, without phonons or spin–orbit coupling, but for the values that name the coupling", "program": "dft", "known_error": ""}, "notes": ["HSE06's band edges were sought on its k-mesh, at points where the ground state's bands lie at or near their edges, and where its own levels pointed to a narrower gap. So a place that symmetry doesn't fix is usually taken from those bands, and is only rough.", "Coordinates of k are in the reciprocal axes of the conventional cell."], "structure": {"cell": {"a": 5.925, "b": 7.236, "c": 16.762, "alpha": 96.19, "beta": 94.18, "gamma": 96.94}, "sites": [["C", "2i", -0.0083, 0.2424, 0.0405], ["C", "2i", 0.0225, 0.3252, 0.8079], ["C", "2i", 0.0322, 0.8239, 0.3533], ["C", "2i", 0.0558, 0.2074, 0.1819], ["C", "2i", 0.0821, 0.8322, 0.8902], ["C", "2i", 0.1675, 0.2901, 0.677], ["C", "2i", 0.1773, 0.788, 0.223], ["C", "2i", 0.196, 0.3682, 0.7579], ["C", "2i", 0.2066, 0.8619, 0.3037], ["C", "2i", 0.1984, 0.3573, 0.0415], ["C", "2i", 0.2628, 0.3236, 0.1847], ["C", "2i", 0.2757, 0.371, 0.378], ["C", "2i", 0.2844, 0.3145, 0.4548], ["C", "2i", 0.3067, 0.955, 0.8938], ["C", "2i", 0.3284, 0.3954, 0.1146], ["C", "2i", 0.3516, 0.7904, 0.5647], ["C", "2i", 0.3584, 0.7322, 0.6409], ["C", "2i", 0.4026, 0.4903, 0.7891], ["C", "2i", 0.4413, 0.3972, 0.2466], ["C", "2i", 0.4543, 0.3482, 0.3292], ["C", "2i", 0.4698, 0.2324, 0.4835], ["H", "2i", 0.0024, 0.1483, 0.2353], ["H", "2i", 0.0427, 0.386, 0.8703], ["H", "2i", 0.0523, 0.885, 0.4158], ["H", "2i", 0.1173, 0.7907, 0.0154], ["H", "2i", 0.1322, 0.4369, 0.356], ["H", "2i", 0.1474, 0.338, 0.4927], ["H", "2i", 0.2073, 0.8562, 0.5434], ["H", "2i", 0.2541, 0.4159, 0.9883], ["H", "2i", 0.221, 0.7526, 0.6788], ["H", "2i", 0.3035, 0.3195, 0.6386], ["H", "2i", 0.3114, 0.8181, 0.1838], ["H", "2i", 0.2926, 0.0989, 0.9186], ["H", "2i", 0.3653, -0.0405, 0.8337], ["H", "2i", 0.3623, 0.9509, 0.3276], ["H", "2i", 0.4382, 0.9044, 0.9317], ["H", "2i", 0.4776, 0.1872, 0.5431], ["O", "2i", 0.4674, 0.4916, 0.87]], "relaxed_in": "r²SCAN+rVV10", "starting_structure": "a measured one from the Crystallography Open Database"}, "values": {"band_gap_eV": 3.43, "gap_type": "indirect", "valence_top_at": "near k = (0.08, 0.32, 0.23)", "conduction_bottom_at": "zone-boundary point k = (0.5, −0.5, 0.5)", "least_direct_gap_eV": 3.55, "least_direct_gap_at": "near k = (0.22, 0.16, 0.09)", "band_gap_with_spin_orbit_eV": 3.44}, "ground_state": {"method": "r²SCAN+rVV10", "program": "dft", "energy_above_hull_meV_per_atom": 170, "band_gap_eV": 2.81, "magnetic_order": "none"}, "notes_on_the_results": {"notes": ["The gap with spin–orbit coupling is HSE06's, plus the 0.01 eV that the coupling adds to the gap in r²SCAN on this structure.", "The remaining notes are on the crystal's structure and ground state.", "Its volume ends 8% smaller than in the measured structure from which it began. The calculation leaves out thermal and zero-point expansion."]}, "run_times": {"this_property": ["HSE06 single point with band energies (76 atoms, 16 k-points, bands at 6 k-points): 73 s on 32 vCPUs (AMD EPYC).", "r²SCAN single point, 2 runs (76 atoms): 14 s (60 k-points) and 31 s (16 k-points) on 16 vCPUs.", "r²SCAN single point with band energies, 3 runs (76 atoms, 16 k-points): from 15 s (bands at 30 k-points) to 82 s (bands at 75 k-points) on 16 vCPUs, summing to 1.9 min.", "r²SCAN+SOC single point with band energies (76 atoms, 16 k-points, with a search for the band edges over many further k-points): 30 s on 16 vCPUs (Intel Xeon).", "Together these used 89 vCPU-minutes.", "Of these, the runs added for a study of the band edges with spin–orbit coupling (methods run: r²SCAN, r²SCAN+SOC) used 50 vCPU-minutes.", "A calculation may also rest on runs that weren't added for it."]}}